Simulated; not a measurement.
{"formula": "CeAg8Se6", "space_group": "R-3", "property": "orbital make-up of the electronic states", "method": {"name": "r²SCAN, with Löwdin's projections of the states", "program": "our DFT code", "known_error": "In our tests on 61 crystals, our DFT code and VASP agreed within 0.05 eV on a centre and 1 point on a share nine times in ten, but another choice of orbitals often changes a share by 10 to 60% of itself, and typically moves a centre by 0.1 eV, or by 0.3 for an early metal's d and 0.7 for a metal's p."}, "notes": ["Our DFT code projects the states on free atoms' orbitals, made orthogonal by Löwdin's method, and our own script averages over energy, so counts and shares are approximate.", "A shell's centre is the mean energy of the middle 80% of its filled states, over all its element's atoms, and its marks are the means around their 10% and 90% points. Its count includes its share of the bonds, so a formally empty shell has one too.", "Energies are from the valence-band top, and states are counted down to −12 eV, or −17 for Ce 5d and Se 4p. A shell may have gaps between its marks, so its centre is a mean and needn't be a level. Weight in a distant band can pull a mark far out, and the centre too.", "The shares of the highest filled and the lowest empty state are means over any states that are degenerate with them. Those within 0.3 eV can differ, since a flatter band nearby can outweigh that state.", "The rest of the states lies in shells that aren't named, such as most elements' outer s, or in no orbital, as between the atoms. Most metals' empty p shells aren't projected on, so their neighbours' counts and shares take in part of that weight.", "The d shell of Ce is wide enough to take in part of the neighbours' states, so its weight in the filled states can be too high.", "These states are calculated without spin–orbit coupling, which would split Ce 4f and Se 4p.", "The remaining notes are on the crystal's structure and ground state.", "r²SCAN leaves the 4f electron of trivalent Ce at the Fermi level, which can make an insulator a metal. A partly filled 4f shell has several states in r²SCAN, and a calculation can end in one that is up to 0.1 eV per atom above the lowest.", "r²SCAN puts Cu's and Ag's filled d levels too high, so such a compound's gap is typically 0.6 to 1.1 eV too narrow, and can close."], "caution": "The crystal's structure or ground state is in some doubt; see the notes after the results.", "values": {"filled_shells": {"Ag 4d": {"electrons_per_atom": 9.8, "centre_eV": -3.88, "lower_mark_eV": -5.0, "upper_mark_eV": -2.3}, "Ce 5d": {"electrons_per_atom": 2.2, "centre_eV": null, "lower_mark_eV": null, "upper_mark_eV": -0.9}, "Ce 4f": {"electrons_per_atom": 1.1, "centre_eV": -0.6, "lower_mark_eV": -1.9, "upper_mark_eV": -0.1}, "Se 4p": {"electrons_per_atom": 4.7, "centre_eV": -2.34, "lower_mark_eV": -5.0, "upper_mark_eV": -0.4}}, "shares_within_0.3_eV_of_the_valence_band_top_percent": {"Se 4p": 63, "Ag 4d": 21, "Ce 4f": 11, "Ce 5d": 1, "the rest": 4}, "shares_within_0.3_eV_of_the_conduction_band_bottom_percent": {"Ce 4f": 94, "Se 4p": 3, "Ag 4d": 1, "the rest": 2}, "shares_of_the_highest_filled_state_percent": {"Se 4p": 53, "Ce 4f": 29, "Ag 4d": 17, "the rest": 2}, "shares_of_the_lowest_empty_state_percent": {"Ce 4f": 99, "the rest": 1}}, "structure": {"cell": {"a": 7.529, "c": 21.398}, "sites": [["Ag", "6c", 0, 0, 0.4263], ["Ag", "18f", 0.033, 0.2559, 0.1418], ["Ce", "3a", 0, 0, 0], ["Se", "18f", 0.0075, 0.6523, 0.4038]], "relaxed_in": "r²SCAN", "starting_structure": "a calculated one from the Alexandria database"}, "ground_state": {"method": "r²SCAN", "program": "our DFT code", "energy_above_hull_meV_per_atom": 12, "magnetic_order": "none"}, "notes_on_the_results": {"notes": ["Part of Ce 5d lies far down, among the s bands, which pull its lower mark down to −11.2 eV, and can pull its centre too, which comes out at −3.29 eV, so neither is given as a value.", "The remaining notes are on the crystal's structure and ground state.", "Its Ce comes out tetravalent, with no moment, which is doubtful in a compound without N, O, F or Cl: in our tests Ce was trivalent in all 30 such compounds that had a gap and a measured structure, though most of their formulas ask for that. So the real crystal, if it exists, may have moments on Ce, and then a narrower gap or none, whatever the method's usual error."]}, "run_times": {"this_property": ["Our DFT code, r²SCAN single point with density of states (15 atoms, 5×5×5 k-mesh, 9×9×9 k-mesh for the density of states): 82 s on 16 vCPUs (Intel Xeon)."]}}